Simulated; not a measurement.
{"formula": "Nb2CSe2", "space_group": "R-3m", "property": "band gap", "method": {"name": "HSE06, without phonons or spin–orbit coupling", "program": "dft", "known_error": "In our tests HSE06 closed several narrow gaps, of up to 0.3 eV, and an optical one of 0.75 eV. A zero can also be false where the real crystal has a lower symmetry."}, "notes": ["The calculation keeps the crystal's symmetry, so it could miss a gap that needs orbitals or charges to order, or atoms to pair."], "structure": {"cell": {"a": 3.326, "c": 27.407}, "sites": [["Nb", "6c", 0, 0, 0.3757], ["C", "3a", 0, 0, 0], ["Se", "6c", 0, 0, 0.2259]], "relaxed_in": "r²SCAN+rVV10", "starting_structure": "a calculated one, made by putting other elements into a structure from the Materials Project or the Crystallography Open Database and relaxing it with the learned potential PET-OMat"}, "values": {"band_gap_eV": 0.0}, "ground_state": {"method": "r²SCAN+rVV10", "program": "dft", "energy_above_hull_meV_per_atom": 12, "band_gap_eV": 0.0, "magnetic_order": "none"}, "notes_on_the_results": {"notes": ["The remaining notes are on the crystal's structure and ground state.", "The crystal lies 12 meV per atom above another structure of this formula, one from our own calculations in space group P3m1."]}, "run_times": {"this_property": ["HSE06 single point with band energies (5 atoms, 169 k-points, bands at 8 k-points): 12 s on 16 vCPUs (AMD EPYC).", "HSE06 single point (5 atoms, 169 k-points): 13 s on 16 vCPUs (AMD EPYC).", "Together these used 6.7 vCPU-minutes."]}}